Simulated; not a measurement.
{"step": "CO2* → CO* + O*", "face": "ZrSi₂(021)", "about": "Part of a network of reactions for the thermal atomic layer deposition of ZrSi2 on itself. The slab was cut from the crystal at rev-vdW-DF2's lattice (a = 3.698, b = 14.789, c = 3.674 Å), and is 8.9 Å thick, with its lowest 56% of atoms held and Si outermost. In rev-vdW-DF2 it had the lowest surface energy, by only 2.8%, of 36 endings of 9 low-index faces that aren't polar, each in its smallest cell, at chemical potentials midway between those of the film's equilibria with its two neighbouring solids. In rev-vdW-DF2's tests of this slab with Cl, CO and an adatom, a finer k-mesh than the energies' moved an energy of adsorption by up to 0.02 eV (1.3%), a wider cell (where the site was the same) by 0.03 eV (2.3%), and more held layers by 0.10 eV (7.1%), where the percentages are of those energies' mean size. By rev-vdW-DF2's static energies this ending would take up more Si even at the film's Si-poor limit, so a lone fragment here binds to a face that would probably be partly covered.", "method": "Plane-wave PAW DFT in our DFT code. rev-vdW-DF2 made the structures and vibrations, from starts that learned potentials proposed, and r²SCAN+rVV10, optB88-vdW and RPBE are single points on those structures. optB88-vdW is close kin to rev-vdW-DF2, so their agreement shows little, and RPBE has no dispersion, so it binds large fragments too weakly. A star marks what is adsorbed. Each fragment is alone in its cell on a clean face, where a film that grows is crowded and rough. Energies are electronic, with no zero-point energy unless they say so. The slab is Zr18Si36, with its lowest 30 atoms held, in a cell of 0.92 nm² by 25 Å, with a dipole correction. Its k-mesh is 2×2 shifted for structures and 3×3 for energies, which are extrapolated from a Gaussian smearing of 0.2 eV. Each energy had a search for lower electronic states. rev-vdW-DF2's also tested for a magnet, and the other methods have spin only where it found one. Wavenumbers are with the slab held still, so by the reduced mass the stretch of a bond to one of its atoms is too low, by up to about half where that atom is much the lighter. Reactants and products are each at their lowest found, and apart, from runs that aren't among those timed here. Free molecules and solids were relaxed in rev-vdW-DF2 too, in cells and meshes of their own, and each method has one cutoff for them and the slab. Atoms count as bonded within 1.22 times the sum of their covalent radii plus 0.1 Å, and hollows of different stacking aren't told apart.", "search": "The learned potential PET-MAD began 18 scans and 40 guesses with the bonds half made, and refined the lowest, which it also tried at 24 other places. Another learned potential climbed from 32 copies of the lowest tops. DFT tried 4 of the lowest paths, and a lower one may exist. Moves between sites and conformers are taken to be faster than the step. One calculator jumped between all these structures, which is the likely cause of any warning on its trajectory's energy.", "known_errors": ["Against 15 barriers of small molecules on Ru, Rh, Ir and NiAl, derived from measurements (three are those of functionals that match molecular beams, one of them RPBE), the mean absolute error was 0.41 eV (46% of the mean size) in rev-vdW-DF2, 0.50 (55%) in r²SCAN+rVV10, 0.35 (39%) in optB88-vdW and 0.16 (18%) in RPBE. On average rev-vdW-DF2 put the 7 from the gas 0.56 eV (77%) too low, the 5 splittings on the surface 0.29 eV (31%) too low and the 3 recombinations 0.28 eV (22%) too high. In rev-vdW-DF2, 29 differences between them of over 0.2 eV (0.87 on average) were 58% off, and 86% had the right sign. So rev-vdW-DF2 missed our pass mark (0.2 eV and 25%, with differences under 50% off and 85% right in sign). RPBE met it. Trends between faces are barely tested. No measured case had a halogen, a precursor or a large ligand, or was on Mo or a silicide.", "A random 162 steps were searched again on PET-MAD alone, about three times as hard and from another seed. In rev-vdW-DF2 its top was over 0.1 eV lower (about 14% of a typical barrier) in 24, and that much higher in 11. Only 10 of the lower ones were converged saddles that lead to the products, and those were at most 0.5 eV lower.", "As a test of the program alone, VASP made r²SCAN+rVV10 single points on the same structures for 1099 steps of smaller fragments without spin. Its barriers differed from our DFT code's by a mean 0.004 eV (0.6% of their mean size), and by at most 0.03."], "outcome": "The top is a saddle that was converged on DFT's forces, with a negative curvature along its mode. DFT relaxations from its two sides gave the structures before and after it. Those could stop at 0.05 eV/Å, so either may be a shelf and no true minimum.", "top_above_the_reactants_eV": {"rev-vdW-DF2": 0.36, "r²SCAN+rVV10": 0.34, "optB88-vdW": 0.34, "RPBE": 0.37, "range": "0.03 eV, 9% of their mean size (0.02 eV without RPBE)"}, "top_above_the_free_molecule_eV": {"rev-vdW-DF2": -0.43, "r²SCAN+rVV10": -0.46, "optB88-vdW": -0.46, "RPBE": 0.47, "range": "0.93 eV, 204% of their mean size (0.03 eV without RPBE)", "signs": "differ, but only by RPBE's"}, "reaction_energy_eV": {"rev-vdW-DF2": -1.09, "r²SCAN+rVV10": -1.06, "optB88-vdW": -1.2, "RPBE": -1.17, "range": "0.14 eV, 12% of their mean size (0.14 eV without RPBE)", "signs": "agree"}, "rates": {"about": "By transition-state theory, at kT/h over the highest in free energy of the top and the two sides, with no tunnelling, diffusion or count of equivalent paths. Where two fragments meet, a constant is per site, and is to be multiplied by both coverages. The adsorbate's atoms vibrate harmonically on a rigid slab, with imaginary modes and those under 50 cm⁻¹ raised to that, which understates the entropy of what is loosely bound.", "°C": [200, 300, 400], "forward": {"rev-vdW-DF2_zero_point_change_to_the_top_eV": -0.06, "rev-vdW-DF2_prefactor_over_the_top_at_300_°C_per_s": "8.3e+12", "log10_rate_constant_per_s": {"rev-vdW-DF2": [9.7, 10.3, 10.8], "r²SCAN+rVV10": [9.9, 10.5, 10.9], "optB88-vdW": [9.8, 10.4, 10.8], "RPBE": [9.5, 10.1, 10.6], "range": [0.4, 0.4, 0.3], "range_without_RPBE": [0.2, 0.2, 0.1]}}, "backward": {"rev-vdW-DF2_zero_point_change_to_the_top_eV": -0.02, "rev-vdW-DF2_prefactor_over_the_top_at_300_°C_per_s": "9.2e+11", "log10_rate_constant_per_s": {"rev-vdW-DF2": [-3.2, -0.6, 1.3], "r²SCAN+rVV10": [-2.8, -0.2, 1.6], "optB88-vdW": [-4.2, -1.4, 0.6], "RPBE": [-4.3, -1.4, 0.6], "range": [1.5, 1.2, 1.0], "range_without_RPBE": [1.4, 1.2, 1.0]}}, "from_the_gas": {"about": "Of an ideal gas that is trapped at every collision, and then either leaves or takes this step, on 15 sites a nm².", "collisions_per_site_and_s_at_10_Pa": [12000.0, 11000.0, 10000.0], "log10_chance_per_collision": {"rev-vdW-DF2": [0.0, -0.1, -0.3], "r²SCAN+rVV10": [0.0, -0.1, -0.2], "optB88-vdW": [0.0, -0.1, -0.2], "RPBE": [-8.4, -7.5, -6.9], "range": [8.4, 7.4, 6.7], "range_without_RPBE": [0.0, 0.0, 0.1]}}}, "in_rev-vdW-DF2": {"apart": {"CO2*": "O to 1 Zr (×2); C to 1 Si and 2 Zr", "CO*": "C to 1 Zr", "O*": "O to 1 Si and 2 Zr"}, "along_the_path": {"before": {"eV_against_the_top_on_the_structures_mesh": -0.16, "parting_C2–O3_Å": 1.4, "bonded": "O to 1 Zr; C to 1 Si and 1 Zr; O to 1 Si and 1 Zr"}, "top": {"eV_against_the_top_on_the_structures_mesh": 0.0, "parting_C2–O3_Å": 1.77, "bonded": "O to 1 Zr; C to 1 Si and 1 Zr; O to 1 Si and 1 Zr"}, "after": {"eV_against_the_top_on_the_structures_mesh": -1.07, "parting_C2–O3_Å": 3.7, "bonded": "O to 1 Zr; C to 1 Si and 1 Zr; O to 1 Si and 1 Zr"}}, "at_the_top": {"bonds_to_the_slab_Å": {"O1–Zr(s)": [2.46], "C2–Si(s)": [1.91], "C2–Zr(s)": [2.54], "O3–Si(s)": [1.74], "O3–Zr(s)": [2.31]}, "own_bonds_Å": {"O1–C2": 1.22, "C2–O3": 1.77}, "bader_charge_e": -1.97, "bader_charges_e": {"O1": -1.14, "C2": 0.41, "O3": -1.25}, "work_function_eV": {"clean": 4.95, "with_it": 4.93}, "d_band_centre_of_the_bonded_atoms_when_clean_eV": 1.31, "largest_move_of_a_slab_atom_Å": 0.31, "wavenumbers_cm-1": "313i 167 211 302 319 418 437 647 1571", "structure_Å": "O1 0.00 0.00 1.27; C2 0.58 -0.88 0.67; O3 -0.42 -2.34 0.55; Zr(s) -0.15 0.87 -1.02; Si(s) 2.09 -0.85 -0.50; Zr(s) -2.12 -2.10 -1.00; Si(s) 0.22 -3.55 -0.52"}}, "notes": ["No barrier was sought between the gas and its adsorbed state."], "run_times": ["a search for a fragment's poses with the learned potential PET-MAD (57 atoms): 329 s on 16 vCPUs (AMD EPYC).", "a search for a step's saddles with the learned potential PET-MAD (57 atoms): 491 s on 16 vCPUs (Intel Xeon).", "rev-vdW-DF2 search for a saddle and its ends in our DFT code, with the learned potential PET-MAD choosing the steps, 2 runs (57 atoms): 297 to 662 s each on 16 vCPUs (Intel Xeon).", "rev-vdW-DF2 relaxation of a slab in our DFT code (54 atoms): 18 s on 16 vCPUs (AMD EPYC).", "rev-vdW-DF2 single point on a slab in our DFT code, with a search for lower electronic states, 3 runs (54 to 57 atoms): 11 to 119 s each on 16 vCPUs (AMD EPYC).", "r²SCAN+rVV10 single point on a slab in our DFT code, with a search for lower electronic states, 2 runs (54 to 57 atoms): 59 to 105 s each on 16 vCPUs (AMD EPYC, Intel Xeon).", "optB88-vdW single point on a slab in our DFT code, with a search for lower electronic states, 2 runs (54 to 57 atoms): 50 to 102 s each on 16 vCPUs (Intel Xeon).", "RPBE single point on a slab in our DFT code, with a search for lower electronic states, 2 runs (54 to 57 atoms): 16 to 46 s each on 16 vCPUs (AMD EPYC, Intel Xeon).", "searches for saddles and their ends with a learned potential, and not DFT (57 atoms): 21 s on one shared H100.", "rev-vdW-DF2 force constants of an adsorbate by finite differences in our DFT code (57 atoms): 308 s on 16 vCPUs (Intel Xeon)."]}